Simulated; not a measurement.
{"formula": "Ta3Nb", "space_group": "Fm-3m", "property": "orbital make-up of the electronic states", "method": {"name": "r²SCAN, with Löwdin's projections of the states", "program": "our DFT code", "known_error": "In our tests on 61 crystals, our DFT code and VASP agreed within 0.05 eV on a centre and 1 point on a share nine times in ten, but another choice of orbitals often changes a share by 10 to 60% of itself, and typically moves a centre by 0.1 eV, or by 0.3 for an early metal's d and 0.7 for a metal's p."}, "notes": ["Our DFT code projects the states on free atoms' orbitals, made orthogonal by Löwdin's method, and our own script averages over energy, so counts and shares are approximate.", "A shell's centre is the mean energy of the middle 80% of its filled states, over all its element's atoms, and its marks are the means around their 10% and 90% points. Its count includes its share of the bonds, so a formally empty shell has one too.", "Energies are from the Fermi level, and states are counted down to −17 eV. A shell may have gaps between its marks, so its centre is a mean and needn't be a level. Weight in a distant band can pull a mark far out, and the centre too.", "Densities of states are of both spins, and are converged to about 5%, except beside narrow peaks and in dips. Those at the Fermi level are averaged over about 0.1 eV, so beside a steep edge they take in its tail.", "The rest of the states lies in shells that aren't named, such as most elements' outer s, or in no orbital, as between the atoms. Most metals' empty p shells aren't projected on, so their neighbours' counts and shares take in part of that weight.", "These states are calculated without spin–orbit coupling, which would split Ta 5d."], "values": {"filled_shells": {"Ta 5d": {"electrons_per_atom": 4.0, "centre_eV": -1.66, "lower_mark_eV": -3.6, "upper_mark_eV": -0.3}, "Nb 4d": {"electrons_per_atom": 4.3, "centre_eV": -1.73, "lower_mark_eV": -3.8, "upper_mark_eV": -0.3}}, "states_at_the_fermi_level_per_eV_per_atom": 1.27, "mean_states_per_eV_per_atom_in_ranges_from_the_fermi_level": {"−1.5 to 0 eV": 1.55, "−0.3 to 0 eV": 1.66, "0 to 0.3 eV": 1.11, "0 to 1.5 eV": 0.61}, "shares_at_the_fermi_level_percent": {"Ta 5d": 63, "Nb 4d": 21, "the rest": 15}, "states_at_the_fermi_level_per_eV_per_atom_of_its_element": {"Ta 5d": 1.07, "Nb 4d": 1.08}}, "structure": {"cell": {"a": 6.61}, "sites": [["Ta", "4a", 0, 0, 0], ["Ta", "8c", 0.25, 0.25, 0.25], ["Nb", "4b", 0.5, 0.5, 0.5]], "relaxed_in": "r²SCAN", "starting_structure": "a calculated one from the Open Quantum Materials Database"}, "ground_state": {"method": "r²SCAN", "program": "our DFT code", "energy_above_hull_meV_per_atom": 10, "magnetic_order": "none"}, "notes_on_the_results": {"notes": ["Within 1.5 eV of the Fermi level the density of states, per eV and atom and averaged over about 0.1 eV, is highest (2.14) at −1.45 eV. It stays above half of that from −1.68 to +0.18 eV, which reaches beyond those 1.5 eV. Within 1.5 eV of the Fermi level it is lowest (0.28) at +1.40 eV."]}, "run_times": {"this_property": ["Our DFT code, r²SCAN single point with density of states (4 atoms, 9×9×9 k-mesh, 17×17×17 k-mesh for the density of states): 9 s on 4 vCPUs (AMD EPYC)."]}}